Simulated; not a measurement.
{"formula": "Na3Li3CoBr8", "space_group": "R-3m", "property": "orbital make-up of the electronic states", "method": {"name": "r²SCAN+U+rVV10 (U = 2.3 eV on Co), with Löwdin's projections of the states", "program": "our DFT code", "known_error": "In our tests on eleven compounds of Cr to Ni, VASP's U, which acts on other orbitals than our DFT code's, gave the d states 1 to 9 points more of the valence edge, in one made the lowest empty state another band's, and moved the d states' centre up by up to 0.4 eV and the anion's p down by up to 0.6 in the five where those were compared, while another choice of orbitals often changes a share by 10 to 60% of itself."}, "notes": ["Our DFT code projects the states on free atoms' orbitals, made orthogonal by Löwdin's method, and our own script averages over energy, so counts and shares are approximate.", "A shell's centre is the mean energy of the middle 80% of its filled states, over all its element's atoms, and its marks are the means around their 10% and 90% points. Its count includes its share of the bonds, so a formally empty shell has one too.", "Energies are from the valence-band top, and states are counted down to −12 eV, or −17 for Br 4p. A shell may have gaps between its marks, so its centre is a mean and needn't be a level. Weight in a distant band can pull a mark far out, and the centre too.", "The U lowers the filled states of the shell that it acts on and raises the empty ones, so these figures depend on its size.", "The shares of the highest filled and the lowest empty state are means over any states that are degenerate with them. Those within 0.3 eV can differ, since a flatter band nearby can outweigh that state.", "The rest of the states lies in shells that aren't named, such as most elements' outer s, or in no orbital, as between the atoms. Most metals' empty p shells aren't projected on, so their neighbours' counts and shares take in part of that weight.", "These states are calculated without spin–orbit coupling, which would split Br 4p.", "The remaining notes are on the crystal's structure and ground state.", "In our tests on five chlorides and bromides, the gap in r²SCAN with a U was up to 1.5 eV too narrow.", "r²SCAN+U+rVV10 can choose the wrong magnetic order, or give one to a crystal that really has none."], "caution": "The crystal's structure or ground state is in some doubt; see the notes after the results.", "values": {"filled_shells": {"Co 3d": {"electrons_per_atom": 7.3, "centre_eV": -3.21, "lower_mark_eV": -4.7, "upper_mark_eV": -0.8}, "Br 4p": {"electrons_per_atom": 5.7, "centre_eV": -1.5, "lower_mark_eV": -2.9, "upper_mark_eV": -0.5}}, "shares_within_0.3_eV_of_the_valence_band_top_percent": {"Br 4p": 89, "Co 3d": 10, "the rest": 1}, "shares_within_0.3_eV_of_the_conduction_band_bottom_percent": {"Co 3d": 95, "Br 4p": 3, "the rest": 2}, "shares_of_the_highest_filled_state_percent": {"Br 4p": 89, "Co 3d": 10}, "shares_of_the_lowest_empty_state_percent": {"Co 3d": 95, "Br 4p": 3, "the rest": 2}}, "structure": {"cell": {"a": 7.865, "c": 19.96}, "sites": [["Na", "9d", 0.5, 0, 0.5], ["Li", "9e", 0.5, 0, 0], ["Co", "3a", 0, 0, 0], ["Br", "6c", 0, 0, 0.2563], ["Br", "18h", 0.161, 0.839, 0.0735]], "relaxed_in": "r²SCAN+U+rVV10 (U = 2.3 eV on Co)", "starting_structure": "a calculated one from the Alexandria database"}, "ground_state": {"method": "r²SCAN+U+rVV10", "program": "our DFT code", "energy_above_hull_meV_per_atom": 14, "magnetic_order": "antiferromagnetic"}, "notes_on_the_results": {"notes": ["The remaining notes are on the crystal's structure and ground state.", "The spins lie 7.9 Å or more apart and hardly couple, so they would be paramagnetic at all but the lowest temperatures.", "The electrons with a U may settle in several states, and this is the lowest that a search found in this cell."]}, "run_times": {"this_property": ["Our DFT code, r²SCAN+U+rVV10 single point with density of states (30 atoms, 36 k-points, 245-point k-mesh for the density of states, spin-polarised): 44 s on 16 vCPUs (AMD EPYC)."]}}